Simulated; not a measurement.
{"material": "amorphous SiO₂/largely crystalline HfO₂ with an oxide layer of Th", "family": "dipole layers between amorphous silica and largely crystalline hafnia", "design": {"dopant": "Th", "codopant": null, "share": 50}, "added_cations_1e14_per_cm2": {"Th": 7.26}, "method": "Learned potentials made this structure. NEP89 quenched the two films, and PET-MAD relaxed them, and then, with every mass set to 25 u, melted the middle of the stack at 5000 K, held it at 3200 K for 4.5 ps, cooled it to 1400 K in 9 ps and then to 100 K, and relaxed it. r²SCAN at 500 eV (PAW, Γ point, dipole correction) then relaxed it for up to 12 steps, towards 0.12 eV/Å. Atoms tagged 0 stayed where the potentials put them, and those tagged 2 moved as one body. The undoped stacks' and crystalline oxides' values were calculated beforehand in the DFT code, with the same PAW files. A threshold shift is the vacuum step of a blank, which is the same stack with a layer of HfO₂, less this stack's.", "check_against_measurements": "This method missed its check: for six elements, differences between mean shifts were 0.32 V off, where 0.25 was allowed and predicting no change gives 0.44. That supports a large change's direction, and not its size. The other quantities are unchecked. No measured shift was compared for Th.", "limits": "There is no silicon channel, gate metal or fixed charge, and the layer was put at the interface by hand. The potentials have no explicit long-range electrostatics. PET-MAD's energies favour large dipoles more than r²SCAN's do, so it probably exaggerates differences between layers. The slab's free faces can set its gap. The melt's height is fixed by an assumed volume for each oxide, which the added thickness mostly repeats.", "note": "This is one small glass. Its step scatters from glass to glass by 0.6 to 1.2 V, depending on the layer, so only the mean of many is a prediction. A state's shares are as the DFT code divides it among the atoms, and another division would give other shares.", "zero_of_the_shifts": "The blank only adds HfO₂ to HfO₂, which should shift nothing, yet its vacuum step lies 0.26 ± 0.05 V from that of the stack with no layer, for an unknown cause. So the zero of these shifts is unsure by about that much, and those from the blank were mostly more negative than the measured ones.", "threshold_shift_of_all_cells_V": {"mean": -0.469, "standard_error": 0.066, "cells": 127, "mean_from_the_stack_with_no_layer": -0.197}, "r2SCAN": {"vacuum_step_hafnia_less_silica_eV": -2.159, "slab_gap_eV": 3.841, "highest_filled_state_shares": {"O": 0.93, "Si": 0.01, "Hf": 0.01, "Th": 0.04}, "lowest_empty_state_shares": {"O": 0.41, "Si": 0.0, "Hf": 0.59, "Th": 0.0}, "threshold_shift_V": 0.87, "largest_force_left_eV_per_angstrom": 0.053, "dopants": {"Th": {"effective_coordination_number": 5.95, "oxygen_bond_angstrom": 2.349, "share_of_its_oxygens_on_Si": 0.31, "share_of_its_oxygens_on_Hf": 0.56}}, "Si_O_Si_bridges": 43, "oxygens_on_one_Si": 10, "O_O_bonds": 0}, "structure_from_the_learned_potentials": {"cell_angstrom": [10.5, 10.5, 30.0], "elements": "O O O Si O Si Si Si Si O O O Si O O Si O O Si O Si O O Si O Si O Si O Si O O O O O Si O O Si O Si O O O O O O Si O O O O O O O Si O Si Si Si Si O Si O O O O O Si O O O O Hf O Hf Hf O O O O O O O O O Hf Hf O O O Hf O Hf O O O O Hf O Hf O O O Hf O Hf Hf O O O O Hf Hf Hf O Hf Hf O Hf O O O Hf Hf Hf O O O Hf O Hf O O O O O O O O Hf O O O O Th O O Th O O O Th O O Th O O O O Th O O O Th O Th Th", "tags": "101001111001011111000011000010001111110101010010000100011110101101010100221221221222211121211122222122112111212212211112111122121221112121111222111111111111111111111111", "positions_angstrom": [[2.202, 4.733, 10.868], [8.64, 5.703, 7.748], [2.681, 9.918, 9.023], [5.654, 4.928, 6.938], [6.681, 10.021, 9.047], [6.006, 0.969, 9.337], [10.297, 4.933, 13.88], [4.334, 8.62, 11.891], [1.384, 4.651, 9.44], [6.353, 4.644, 8.384], [8.553, 8.902, 7.629], [2.992, 3.836, 13.51], [1.719, 0.686, 8.729], [2.834, 2.196, 11.501], [7.485, 1.138, 13.046], [0.192, 9.964, 10.689], [4.578, 0.819, 10.063], [0.042, 10.035, 12.3], [2.967, 1.622, 6.159], [2.766, 3.223, 5.848], [8.082, 9.222, 9.127], [2.188, 3.916, 8.217], [7.696, 7.846, 9.883], [3.104, 3.777, 11.867], [8.873, 7.211, 5.6], [7.969, 4.474, 8.594], [9.904, 9.843, 5.588], [2.728, 4.519, 6.802], [9.428, 2.441, 11.78], [0.227, 0.651, 6.129], [0.451, 7.987, 6.97], [4.494, 1.259, 5.666], [6.32, 3.078, 18.677], [9.234, 9.964, 9.98], [8.305, 4.42, 10.168], [2.507, 8.441, 9.535], [0.977, 0.816, 10.168], [6.479, 6.12, 11.375], [8.563, 2.838, 6.206], [3.635, 10.095, 12.131], [8.208, 5.837, 6.177], [6.858, 1.835, 10.451], [2.876, 1.287, 7.754], [5.127, 1.725, 12.486], [8.455, 3.114, 7.82], [5.592, 3.574, 6.072], [9.978, 4.914, 12.251], [9.53, 8.482, 6.416], [0.432, 0.506, 7.745], [6.58, 5.996, 6.129], [1.726, 0.815, 5.467], [1.026, 8.568, 10.313], [4.114, 5.325, 7.063], [0.811, 6.047, 8.756], [7.326, 1.817, 5.791], [7.168, 7.596, 11.401], [1.8, 8.696, 14.574], [3.997, 1.058, 11.543], [5.804, 4.914, 12.165], [1.43, 6.865, 7.504], [6.66, 2.082, 12.065], [1.761, 5.754, 6.353], [9.566, 3.854, 11.056], [0.153, 3.722, 9.855], [8.563, 4.352, 5.521], [4.588, 4.236, 11.371], [5.712, 1.647, 7.905], [3.636, 7.964, 10.573], [5.797, 2.002, 6.334], [3.764, 4.906, 19.744], [2.737, 7.598, 8.134], [9.898, 2.016, 5.825], [8.11, 3.102, 22.719], [9.584, 10.101, 24.104], [10.33, 0.498, 15.985], [9.585, 3.101, 24.104], [1.746, 8.351, 23.001], [6.745, 9.816, 16.14], [0.379, 4.849, 24.472], [2.859, 6.601, 22.716], [8.088, 7.87, 17.396], [5.58, 6.603, 22.522], [8.438, 1.353, 24.532], [3.187, 4.851, 24.53], [8.108, 6.604, 22.72], [1.718, 2.169, 15.94], [5.466, 2.686, 20.423], [0.201, 6.876, 20.388], [0.379, 8.352, 24.475], [6.884, 3.678, 12.5], [5.579, 10.102, 22.523], [8.156, 10.249, 19.87], [1.602, 1.401, 20.937], [7.673, 4.711, 19.058], [0.333, 3.101, 22.516], [5.627, 1.351, 24.479], [2.861, 3.102, 22.716], [8.439, 8.354, 24.533], [4.333, 3.1, 24.106], [9.7, 0.989, 20.339], [6.996, 1.353, 23.008], [3.186, 1.352, 24.529], [6.901, 8.79, 20.866], [8.888, 9.616, 14.426], [6.998, 4.852, 23.006], [1.58, 8.333, 20.912], [5.027, 6.262, 20.398], [5.125, 9.866, 20.482], [0.33, 10.1, 22.517], [1.074, 6.686, 18.576], [0.331, 6.602, 22.517], [8.44, 4.854, 24.532], [8.802, 9.555, 16.431], [6.994, 8.353, 23.009], [1.748, 4.85, 23.001], [3.632, 8.33, 16.557], [2.077, 4.87, 18.388], [9.722, 6.487, 17.316], [6.564, 4.728, 20.873], [4.33, 10.101, 24.107], [6.119, 10.162, 18.792], [6.195, 6.252, 18.841], [1.021, 4.904, 20.676], [3.395, 3.073, 15.399], [1.747, 1.352, 23.0], [9.584, 6.602, 24.104], [4.259, 1.199, 20.241], [5.628, 4.851, 24.476], [0.39, 4.843, 17.007], [4.331, 6.6, 24.106], [5.582, 3.101, 22.522], [0.815, 10.134, 20.236], [5.947, 8.672, 11.705], [10.28, 8.056, 16.175], [3.186, 8.351, 24.528], [4.05, 1.131, 16.105], [0.378, 1.352, 24.472], [6.864, 1.276, 20.874], [9.673, 8.844, 19.996], [1.088, 5.936, 14.079], [0.252, 2.874, 20.399], [2.858, 10.102, 22.717], [8.107, 10.102, 22.72], [5.626, 8.351, 24.482], [1.469, 10.197, 18.392], [10.148, 2.686, 16.876], [4.39, 8.1, 19.882], [5.421, 3.287, 15.72], [6.264, 1.39, 16.86], [8.161, 5.03, 17.123], [5.599, 6.446, 15.939], [9.177, 3.369, 19.221], [9.524, 1.234, 13.635], [5.372, 5.393, 13.638], [8.407, 7.688, 12.41], [6.948, 4.796, 15.151], [9.106, 5.837, 14.613], [3.082, 4.688, 16.613], [8.056, 2.373, 15.812], [1.353, 3.045, 18.71], [3.26, 6.788, 14.909], [8.468, 0.404, 17.973], [3.979, 7.708, 13.154], [9.11, 6.167, 19.353], [2.118, 10.211, 16.28], [10.232, 3.432, 14.488], [10.232, 8.004, 13.683], [5.776, 8.083, 17.414]]}, "structure_after_r2SCAN": {"cell_angstrom": [10.5, 10.5, 30.0], "elements": "O O O Si O Si Si Si Si O O O Si O O Si O O Si O Si O O Si O Si O Si O Si O O O O O Si O O Si O Si O O O O O O Si O O O O O O O Si O Si Si Si Si O Si O O O O O Si O O O O Hf O Hf Hf O O O O O O O O O Hf Hf O O O Hf O Hf O O O O Hf O Hf O O O Hf O Hf Hf O O O O Hf Hf Hf O Hf Hf O Hf O O O Hf Hf Hf O O O Hf O Hf O O O O O O O O Hf O O O O Th O O Th O O O Th O O Th O O O O Th O O O Th O Th Th", "tags": "101001111001011111000011000010001111110101010010000100011110101101010100221221221222211121211122222122112111212212211112111122121221112121111222111111111111111111111111", "positions_angstrom": [[2.099, 4.743, 10.867], [8.64, 5.703, 7.748], [2.678, 9.917, 9.026], [5.654, 4.928, 6.938], [6.681, 10.021, 9.047], [5.999, 0.962, 9.327], [10.278, 4.835, 13.824], [4.331, 8.671, 11.86], [1.345, 4.642, 9.412], [6.353, 4.644, 8.384], [8.553, 8.902, 7.629], [2.883, 3.782, 13.423], [1.719, 0.686, 8.729], [2.756, 2.173, 11.402], [7.381, 1.256, 13.095], [0.196, 9.93, 10.63], [4.563, 0.805, 10.028], [0.066, 9.947, 12.238], [2.967, 1.622, 6.159], [2.766, 3.223, 5.848], [8.082, 9.222, 9.127], [2.188, 3.916, 8.217], [7.714, 7.834, 9.864], [3.015, 3.744, 11.787], [8.873, 7.211, 5.6], [7.969, 4.474, 8.594], [9.904, 9.843, 5.588], [2.728, 4.519, 6.802], [9.344, 2.396, 11.65], [0.227, 0.651, 6.129], [0.451, 7.987, 6.97], [4.494, 1.259, 5.666], [6.108, 3.093, 18.484], [9.218, 9.978, 9.98], [8.274, 4.455, 10.166], [2.504, 8.435, 9.52], [0.965, 0.798, 10.159], [6.267, 6.153, 11.21], [8.563, 2.838, 6.206], [3.594, 10.127, 12.092], [8.208, 5.837, 6.177], [6.825, 1.842, 10.444], [2.876, 1.287, 7.754], [5.042, 1.782, 12.438], [8.455, 3.114, 7.82], [5.592, 3.574, 6.072], [9.943, 4.862, 12.204], [9.53, 8.482, 6.416], [0.432, 0.506, 7.745], [6.58, 5.996, 6.129], [1.726, 0.815, 5.467], [0.994, 8.533, 10.236], [4.114, 5.325, 7.063], [0.811, 6.047, 8.756], [7.326, 1.817, 5.791], [7.073, 7.567, 11.33], [1.7, 8.606, 14.442], [3.952, 1.074, 11.48], [5.652, 4.931, 12.019], [1.43, 6.865, 7.504], [6.585, 2.132, 12.038], [1.761, 5.754, 6.353], [9.532, 3.83, 10.993], [0.111, 3.699, 9.784], [8.563, 4.352, 5.521], [4.482, 4.18, 11.227], [5.712, 1.647, 7.905], [3.601, 7.961, 10.588], [5.797, 2.002, 6.334], [3.597, 4.851, 19.593], [2.737, 7.598, 8.134], [9.898, 2.016, 5.825], [7.832, 3.138, 22.497], [9.306, 10.137, 23.882], [10.214, 0.468, 15.745], [9.308, 3.137, 23.882], [1.469, 8.387, 22.779], [6.66, 9.822, 15.922], [0.102, 4.885, 24.25], [2.582, 6.637, 22.494], [7.969, 7.906, 17.252], [5.303, 6.639, 22.3], [8.161, 1.388, 24.31], [2.91, 4.887, 24.308], [7.83, 6.64, 22.498], [1.634, 2.089, 15.908], [5.16, 2.756, 20.178], [-0.021, 6.902, 20.158], [0.101, 8.388, 24.252], [6.783, 3.749, 12.404], [5.302, 10.137, 22.301], [7.952, 10.279, 19.632], [1.358, 1.416, 20.733], [7.451, 4.724, 18.858], [0.056, 3.136, 22.294], [5.35, 1.386, 24.257], [2.584, 3.137, 22.494], [8.162, 8.389, 24.311], [4.056, 3.136, 23.884], [9.459, 1.024, 20.132], [6.719, 1.388, 22.786], [2.909, 1.388, 24.307], [6.68, 8.83, 20.652], [8.801, 9.533, 14.215], [6.721, 4.888, 22.784], [1.345, 8.372, 20.698], [4.812, 6.293, 20.182], [4.932, 9.936, 20.235], [0.053, 10.136, 22.295], [0.877, 6.685, 18.375], [0.054, 6.638, 22.295], [8.162, 4.89, 24.31], [8.694, 9.532, 16.216], [6.717, 8.388, 22.787], [1.471, 4.885, 22.779], [3.525, 8.319, 16.424], [1.863, 4.845, 18.22], [9.55, 6.444, 17.1], [6.339, 4.773, 20.675], [4.053, 10.136, 23.885], [5.964, 10.192, 18.546], [5.964, 6.256, 18.63], [0.817, 4.93, 20.488], [3.258, 3.017, 15.297], [1.47, 1.387, 22.778], [9.306, 6.638, 23.882], [4.02, 1.23, 19.914], [5.351, 4.886, 24.254], [0.206, 4.775, 16.877], [4.054, 6.636, 23.884], [5.305, 3.136, 22.3], [0.581, 10.156, 20.013], [5.935, 8.734, 11.613], [10.144, 8.014, 15.987], [2.908, 8.387, 24.306], [3.965, 1.082, 15.888], [0.101, 1.388, 24.25], [6.564, 1.291, 20.661], [9.446, 8.865, 19.772], [1.051, 5.854, 13.993], [0.017, 2.901, 20.205], [2.581, 10.137, 22.495], [7.83, 10.138, 22.498], [5.349, 8.387, 24.259], [1.24, 10.218, 18.182], [10.004, 2.586, 16.755], [4.202, 8.149, 19.681], [5.27, 3.32, 15.593], [6.138, 1.398, 16.635], [7.926, 5.097, 16.956], [5.487, 6.468, 15.745], [8.963, 3.387, 19.023], [9.487, 1.144, 13.46], [5.166, 5.371, 13.484], [8.247, 7.5, 12.407], [6.832, 4.775, 14.972], [9.092, 5.722, 14.59], [2.926, 4.656, 16.494], [7.92, 2.494, 15.718], [1.166, 3.026, 18.566], [3.239, 6.714, 14.766], [8.363, 0.429, 17.742], [4.049, 7.809, 13.16], [8.899, 6.159, 19.171], [2.034, 10.134, 16.106], [10.241, 3.313, 14.361], [10.163, 7.897, 13.55], [5.684, 8.106, 17.214]]}, "run_times": ["melt and quench of 2 cells with the learned potential PET-MAD, 64 runs (168 atoms): 2,776 to 5,001 s each on 4 vCPUs (AMD EPYC, Intel Xeon).", "r²SCAN relaxation, 127 runs (168 atoms): 162 to 802 s each on 16 vCPUs (AMD EPYC, Intel Xeon).", "HSE06 single point, 4 runs (168 atoms): 509 to 933 s each on 16 vCPUs (AMD EPYC, Intel Xeon)."]}